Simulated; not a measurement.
{"formula": "MgAl2C2", "space_group": "P-3m1", "property": "Seebeck coefficient against doping and temperature", "of": {"carriers": "holes"}, "method": {"name": "Boltzmann equation at a constant relaxation time, on HSE06's bands with spin–orbit coupling, as our own script fitted them to its levels and r²SCAN's", "program": "The DFT code and BoltzTraP2 26.3.1"}, "notes": ["BoltzTraP2 interpolated the bands from 443 k-points that symmetry leaves distinct, and misses further points near the edges by about 1 meV.", "Each mass is that of one parabolic band with as many holes and the same conductivity or Seebeck coefficient.", "The values without an axis are for grains of all orientations side by side.", "While one sign of carrier conducts, the coefficient depends on how the relaxation time changes with energy, and not on its length. The second set of values has scattering in proportion to the density of states, which in doped crystals missed measurements by more, nearly always falling short, and sometimes had the wrong sign.", "The highest power factor is sought among the dopings of 10¹⁷ to 10²¹ per cm³ that give the coefficient the carriers' own sign, and leave the Fermi level within 0.5 eV of the gap.", "Doping only moves the Fermi level in the static crystal's bands, which is crude at 10²¹ per cm³. Phonon drag and polarons are left out, and whether the crystal can be so doped or so heated isn't calculated.", "The remaining notes are on the crystal's structure and ground state.", "The gap in r²SCAN is typically 20 to 30% too narrow, by our tests."], "caution": "Some of these results are doubtful; see the notes after them.", "values": {"net_doping_per_cm3": [1e+18, 1e+19, 1e+20, 1e+21], "seebeck_coefficient_microvolt_per_K": {"300 K": [604, 406, 209, 43], "600 K": [666, 468, 270, 83], "900 K": [705, 506, 308, 121]}, "seebeck_coefficient_with_scattering_by_density_of_states_microvolt_per_K": {"300 K": [595, 397, 202, 36], "600 K": [655, 456, 258, 59], "900 K": [682, 484, 285, 81]}, "seebeck_coefficient_by_axis_microvolt_per_K": {"a": {"300 K": [606, 408, 211, 48], "600 K": [674, 475, 278, 99], "900 K": [724, 526, 328, 151]}, "c": {"300 K": [604, 405, 208, 42], "600 K": [664, 465, 267, 77], "900 K": [698, 499, 301, 108]}}, "conductivity_over_relaxation_time_1e18_per_ohm_m_s": {"300 K": [0.047, 0.47, 4.6, 43], "600 K": [0.045, 0.45, 4.4, 41], "900 K": [0.042, 0.42, 4.2, 38]}, "conductivity_over_relaxation_time_by_axis_1e18_per_ohm_m_s": {"a": {"300 K": [0.017, 0.17, 1.7, 17], "600 K": [0.017, 0.17, 1.7, 17], "900 K": [0.017, 0.17, 1.7, 17]}, "c": {"300 K": [0.11, 1.1, 10, 95], "600 K": [0.1, 1.0, 9.9, 89], "900 K": [0.092, 0.92, 9.1, 80]}}, "fermi_level_below_the_valence_band_top_eV": {"300 K": [-0.13, -0.07, 0.0, 0.16], "600 K": [-0.29, -0.17, -0.05, 0.15], "900 K": [-0.48, -0.3, -0.11, 0.13]}, "conductivity_mass_in_electron_masses": {"300 K": [0.61, 0.61, 0.61, 0.65], "600 K": [0.63, 0.63, 0.64, 0.69], "900 K": [0.67, 0.67, 0.68, 0.74]}, "seebeck_mass_in_electron_masses": {"300 K": [2.4, 2.4, 2.2, 1.5], "600 K": [1.9, 1.9, 1.9, 1.5], "900 K": [1.7, 1.7, 1.7, 1.5]}, "highest_power_factor_over_relaxation_time_1e10_W_per_m_K2_s": {"300 K": 21, "600 K": 41, "900 K": 60}, "doping_at_that_power_factor_per_cm3": {"300 K": 2e+20, "600 K": 3e+20, "900 K": 5e+20}, "seebeck_coefficient_at_that_power_factor_microvolt_per_K": {"300 K": 167, "600 K": 169, "900 K": 170}, "gap_of_these_bands_eV": 2.49}, "structure": {"cell": {"a": 3.373, "c": 5.785}, "sites": [["Mg", "1a", 0, 0, 0], ["Al", "2d", "1/3", "2/3", 0.3506], ["C", "2d", "1/3", "2/3", 0.7296]], "relaxed_in": "r²SCAN", "starting_structure": "a measured one from the Crystallography Open Database"}, "ground_state": {"method": "r²SCAN", "program": "dft", "energy_above_hull_meV_per_atom": 0, "magnetic_order": "none"}, "notes_on_the_results": {"notes": ["The bands are r²SCAN's, corrected by a fit to HSE06's own levels at 72 k-points. Near the edges the fit misses a point that is left out of it by about 4 meV, on average.", "The bands have a gap of 2.49 eV, against a gap of 2.13 eV in r²SCAN with spin–orbit coupling.", "Within 0.3 eV of their top, the valence bands have maxima at a point near k = (0.08, 0.08, 0) (one valley). Here k is in the reciprocal axes of the conventional cell. Valleys with a barrier of under 15 meV between them count as one."], "on_the_method": {"known_error": "In our only tests with gaps over 1 eV in r²SCAN, on three oxides and TiCoSb, whose gaps reach 2.2 eV, it fell short of all 14 measured coefficients, typically by a third."}}, "run_times": {"this_property": ["r²SCAN+SOC single point with band energies, 3 runs (5 atoms, 196 k-points): from 8 s (bands at 24 k-points) to 14 s (bands at 94 k-points) on 4 vCPUs (AMD EPYC), summing to 30 s.", "r²SCAN+SOC single point with band energies, 2 runs (5 atoms, 196 k-points): 7 s (bands at 176 k-points) and 9 s (bands at 187 k-points) on 16 vCPUs (AMD EPYC).", "Gaussian-process model of a hybrid's correction to the bands, 3 runs: 1 s each on 4 vCPUs (AMD EPYC), summing to 3 s.", "HSE06+SOC single point with band energies, 2 runs (5 atoms, 144 k-points, light settings): 19 s (bands at 20 k-points) and 26 s (bands at 28 k-points) on 16 vCPUs (AMD EPYC).", "BoltzTraP2, band interpolation and Boltzmann transport (5 atoms, 5 bands, 443 irreducible k-points): 12 s on 4 vCPUs (AMD EPYC).", "BoltzTraP2, band interpolation and search for valleys (5 atoms, 5 bands, 443 irreducible k-points): 9 s on 4 vCPUs (AMD EPYC).", "Together these used 20 vCPU-minutes."]}}